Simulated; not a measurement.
{"formula": "Na3Fe2S4", "space_group": "Pnma", "property": "a calculation that gave no result", "of": {"calculation": "magnetocrystalline anisotropy", "settings": {"functional": "r2SCAN", "self-consistent": false}}, "method": {"name": "magnetocrystalline anisotropy, for the crystal as relaxed in r²SCAN", "program": "dft"}, "notes": ["The remaining notes are on the crystal's structure and ground state.", "A real form can lie above another if it is made at high pressure or temperature. DFT can also misrank two forms, as r²SCAN puts rutile above anatase, and hcp Co above bcc.", "r²SCAN can choose the wrong magnetic order, or give one to a crystal that really has none."], "caution": "The crystal's structure or ground state is in some doubt; see the notes after the results.", "structure": {"cell": {"a": 6.623, "b": 10.546, "c": 10.68}, "sites": [["Na", "4c", 0.0793, 0.25, 0.2343], ["Na", "8d", 0.0334, 0.086, 0.853], ["Fe", "8d", 0.0442, 0.1202, 0.5306], ["S", "4c", 0.2985, 0.25, 0.463], ["S", "4c", 0.3677, 0.25, 0.8398], ["S", "8d", 0.1671, 0.555, 0.6306]], "relaxed_in": "r²SCAN", "starting_structure": "a measured one from the Crystallography Open Database"}, "ground_state": {"method": "r²SCAN", "program": "dft", "energy_above_hull_meV_per_atom": 8, "magnetic_order": "antiferromagnetic"}, "notes_on_the_results": {"notes": ["The anisotropy is not settled, since the spins' response to spin–orbit coupling comes out unstable. An unstable response may be the method's fault, or the calculated collinear order may be no minimum.", "The remaining notes are on the crystal's structure and ground state.", "The crystal lies 8 meV per atom above another structure of this formula, one from our own calculations in space group C2/c.", "Without a U, the gap in r²SCAN of a compound with moments on an open d shell can be several times too narrow."]}, "run_times": {"this_calculation": ["r²SCAN single point with force-theorem magnetic anisotropy, stopped by an error, 3 runs (36 atoms, 16 k-points, spin-polarised): 2.5 to 4.2 min each on 16 vCPUs (AMD EPYC), summing to 9.6 min."]}}